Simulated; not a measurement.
{"fragment": "Mo(cyclo[CCHCHCHCHCH])", "formula": "MoC6H5", "face": "tetragonal MoSi₂(110)", "about": "Part of a network of reactions for the thermal atomic layer deposition of MoSi2 on itself. The slab was cut from the crystal at rev-vdW-DF2's lattice (a = 3.215, c = 7.867 Å), and is 6.8 Å thick, with its lowest 50% of atoms held and Mo and Si outermost. In rev-vdW-DF2 its surface energy is 8% above that of the lowest face that was tried, (112), at chemical potentials midway between those of the film's equilibria with its two neighbouring solids. In rev-vdW-DF2's tests of this slab with Cl, CO and an adatom, a finer k-mesh than the energies' moved an energy of adsorption by up to 0.005 eV (0.2%), a wider cell (where the site was the same) by 0.007 eV (0.3%), and more held layers by 0.04 eV (2.1%), where the percentages are of those energies' mean size. The film is taken to be this form of the crystal, though it may grow in another, or be amorphous.", "method": "Plane-wave PAW DFT. rev-vdW-DF2 made the structures and vibrations, from starts that learned potentials proposed, and r²SCAN+rVV10, optB88-vdW and RPBE are single points on those structures. optB88-vdW is close kin to rev-vdW-DF2, so their agreement shows little, and RPBE has no dispersion, so it binds large fragments too weakly. A star marks what is adsorbed. Each fragment is alone in its cell on a clean face, where a film that grows is crowded and rough. Energies are electronic, with no zero-point energy unless they say so. The slab is Mo28Si56, with its lowest 42 atoms held, in a cell of 1.25 nm² by 25 Å, with a dipole correction. Its k-mesh is 2×2 shifted for structures and 3×3 for energies, which are extrapolated from a Gaussian smearing of 0.2 eV. Each energy had a search for lower electronic states. rev-vdW-DF2's also tested for a magnet, and the other methods have spin only where it found one. Free molecules and solids were relaxed in rev-vdW-DF2 too, in cells and meshes of their own, and each method has one cutoff for them and the slab. Atoms count as bonded within 1.22 times the sum of their covalent radii plus 0.1 Å, and hollows of different stacking aren't told apart. Wavenumbers are with the slab held still, so by the reduced mass the stretch of a bond to one of its atoms is too low, by up to about half where that atom is much the lighter.", "search": "The learned potential PET-MAD relaxed 112 starts, which were made by docking it at random sites. It then tried 96 changes to the lowest. Another learned potential relaxed 144 more starts. DFT relaxed 4 of the proposed structures.", "known_errors": ["Against 9 binding energies of H, O and small molecules on Ru, Rh and Ir, derived from measurements, the mean absolute error was 0.33 eV (29% of the mean size) in rev-vdW-DF2, 0.49 (43%) in r²SCAN+rVV10, 0.33 (29%) in optB88-vdW and 0.29 (25%) in RPBE. In rev-vdW-DF2, all of them were too strong. RPBE's error is mostly that of NH₃ and two alkanes, which it binds too weakly or not at all. In rev-vdW-DF2, 7 differences between them of over 0.2 eV (0.61 on average) were 25% off, and 100% had the right sign. So rev-vdW-DF2 missed our pass mark (0.2 eV and 25%, with differences under 50% off and 85% right in sign). Trends between faces are barely tested. No measured case had a halogen, a precursor or a large ligand, or was on Mo or a compound.", "In all 26 whole reactions that were checked against tabulated enthalpies (of metal halides, carbonyls and RuO₄), all four methods put the way from the gaseous precursor to the film too far uphill, by a mean 1.6 to 1.9 eV a molecule (47% to 57% of the mean size). Their spread doesn't show this error, and how it's shared among the steps is unknown.", "A random 75 early fragments were searched again, about three times as hard and from another seed. In rev-vdW-DF2 that found a state over 0.1 eV lower (3% of a mean formation energy) in 6 of them, by at most 0.8 eV. The larger ones among them had had about 50 to 65 starts on PET-MAD, where later ones have 112."], "formation_energy_eV": {"reaction": "Mo(solid) + 6 CH4(g) → Mo(cyclo[CCHCHCHCHCH])* + 9.5 H2(g)", "rev-vdW-DF2": 6.5, "r²SCAN+rVV10": 7.38, "optB88-vdW": 6.46, "RPBE": 8.16, "range": "1.70 eV, 24% of their mean size (0.92 eV without RPBE)", "signs": "agree"}, "in_rev-vdW-DF2": {"bonded": "Mo to 2 Mo and 2 Si; C to 1 Mo", "bonds_to_the_slab_Å": {"Mo1–Si(s)": [2.4, 2.44], "Mo1–Mo(s)": [2.62, 3.15], "C2–Mo(s)": [2.21]}, "own_bonds_Å": {"Mo1–C2": 2.24, "Mo1–C3": 2.33, "C2–C3": 1.45, "Mo1–C5": 2.38, "C3–C5": 1.41, "Mo1–C7": 2.34, "C5–C7": 1.42, "Mo1–C9": 2.4, "C7–C9": 1.42, "Mo1–C11": 2.35, "C2–C11": 1.45, "C9–C11": 1.41}, "bader_charge_e": -0.18, "bader_charges_e": {"Mo1": 0.53, "C2": -0.38, "C3": -0.11, "C5": -0.1, "C7": -0.15, "C9": -0.1, "C11": -0.1}, "work_function_eV": {"clean": 4.45, "with_it": 3.93}, "d_band_centre_of_the_bonded_atoms_when_clean_eV": -0.11, "largest_move_of_a_slab_atom_Å": 0.26, "wavenumbers_cm-1": "81 96 105 169 178 215 287 319 334 420 473 588 603 638 761 838 854 909 927 946 975 990 1026 1116 1147 1225 1307 1382 1384 1440 1470 3044 3061 3080 3084 3112", "poses_and_their_eV_above_it_on_the_structures_mesh": [["Mo to 2 Mo and 2 Si; C to 1 Mo", 0.0], ["Mo to 2 Mo and 2 Si; C to 1 Mo", 0.07], ["Mo to 2 Mo and 2 Si; C to 1 Mo and 1 Si; C to 1 Mo", 0.78]], "structure_Å": "Mo1 0.00 0.00 1.81; C2 -2.10 -0.65 2.23; C3 -1.97 0.64 2.88; H4 -2.64 1.46 2.58; C5 -0.93 0.95 3.78; H6 -0.81 1.97 4.13; C7 0.01 -0.05 4.15; H8 0.86 0.19 4.78; C9 -0.24 -1.40 3.74; H10 0.43 -2.19 4.06; C11 -1.27 -1.69 2.83; H12 -1.39 -2.72 2.51; Si(s) -0.87 1.49 0.08; Si(s) 0.01 -1.46 -0.09; Mo(s) -2.52 -0.75 0.06; Mo(s) 1.67 0.76 -0.06"}, "run_times": ["a search for a fragment's poses with the learned potential PET-MAD (96 atoms): 837 s on 16 vCPUs (Intel Xeon).", "relaxations with a learned potential, and not DFT (96 atoms): 30 s on one shared H100.", "rev-vdW-DF2 relaxation of a slab, 5 runs (84 to 96 atoms): 23 to 1,304 s each on 16 vCPUs (AMD EPYC, Intel Xeon).", "rev-vdW-DF2 single point on a slab, with a search for lower electronic states, 3 runs (84 to 96 atoms): 23 to 467 s each on 16 vCPUs (AMD EPYC, Intel Xeon).", "r²SCAN+rVV10 single point on a slab, with a search for lower electronic states, 2 runs (84 to 96 atoms): 89 to 322 s each on 16 vCPUs (AMD EPYC, Intel Xeon).", "optB88-vdW single point on a slab, with a search for lower electronic states, 2 runs (84 to 96 atoms): 34 to 64 s each on 16 vCPUs (AMD EPYC, Intel Xeon).", "RPBE single point on a slab, with a search for lower electronic states, 2 runs (84 to 96 atoms): 37 to 116 s each on 16 vCPUs (AMD EPYC, Intel Xeon).", "rev-vdW-DF2 force constants of an adsorbate by finite differences in the DFT code, 2 runs (96 atoms): 505 to 619 s each on 16 vCPUs (AMD EPYC)."]}